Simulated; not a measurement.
{"material": "amorphous SiO₂/largely crystalline HfO₂ with an oxide layer of 50% C and 50% Dy", "family": "dipole layers between amorphous silica and largely crystalline hafnia", "design": {"dopant": "Dy", "codopant": "C", "share": 50}, "added_cations_1e14_per_cm2": {"C": 3.63, "Dy": 3.63}, "method": "Learned potentials made this structure. NEP89 quenched the two films, and PET-MAD relaxed them, and then, with every mass set to 25 u, melted the middle of the stack at 5000 K, held it at 3200 K for 4.5 ps, cooled it to 1400 K in 9 ps and then to 100 K, and relaxed it. r²SCAN in our DFT code at 500 eV (PAW, Γ point, dipole correction) then relaxed it for up to 12 steps, towards 0.12 eV/Å. Atoms tagged 0 stayed where the potentials put them, and those tagged 2 moved as one body. The undoped stacks' and crystalline oxides' values were calculated beforehand in our DFT code, with the same PAW files. A threshold shift is the vacuum step of a blank, which is the same stack with a layer of HfO₂, less this stack's. The learned potential is poor for open 4f shells, so it melted Y in place of Dy, and only the DFT relaxation tells the two apart. There Dy is trivalent, with its 4f electrons held in the core, so their levels are left out of the gap. In trials with C alone, no chain of bonds joined the silica to the hafnia in 12 of 16 cells. The shift of such a cell is that of two separate faces with the oxide between them, and not of a bonded gate stack. About half of the carbon was free CO₂.", "check_against_measurements": "This method missed its check: for six elements, differences between mean shifts were 0.32 V off, where 0.25 was allowed and predicting no change gives 0.44. That supports a large change's direction, and not its size. The other quantities are unchecked. No measured shift was compared for C. Measured with Dy alone, in other stacks: about −0.25 V from a 1 nm cap, of which an unknown share reached the interface (Van Elshocht et al., Journal of Vacuum Science and Technology B 27, 209, 2009).", "limits": "There is no silicon channel, gate metal or fixed charge, and the layer was put at the interface by hand. The potentials have no explicit long-range electrostatics. PET-MAD's energies favour large dipoles more than r²SCAN's do, so it probably exaggerates differences between layers. The slab's free faces can set its gap. The melt's height is fixed by an assumed volume for each oxide, which the added thickness mostly repeats.", "note": "This is one small glass. Its step scatters from glass to glass by 0.6 to 1.2 V, depending on the layer, so only the mean of many is a prediction. A state's shares are as our DFT code divides it among the atoms, and another division would give other shares.", "caution": "Some of these results are doubtful; see the notes after them.", "zero_of_the_shifts": "The blank only adds HfO₂ to HfO₂, which should shift nothing, yet its vacuum step lies 0.26 ± 0.05 V from that of the stack with no layer, for an unknown cause. So the zero of these shifts is unsure by about that much, and those from the blank were mostly more negative than the measured ones.", "threshold_shift_of_all_cells_V": {"mean": -0.302, "standard_error": 0.087, "cells": 124, "mean_from_the_stack_with_no_layer": -0.033}, "r2SCAN": {"vacuum_step_hafnia_less_silica_eV": -1.425, "slab_gap_eV": 4.129, "highest_filled_state_shares": {"O": 0.94, "Si": 0.02, "Hf": 0.0, "Dy": 0.03, "C": 0.0}, "lowest_empty_state_shares": {"O": 0.53, "Si": 0.0, "Hf": 0.44, "Dy": 0.02, "C": 0.01}, "threshold_shift_V": 0.541, "largest_force_left_eV_per_angstrom": 0.154, "dopants": {"C": {"effective_coordination_number": 2.48, "oxygen_bond_angstrom": 1.223, "share_of_its_oxygens_on_Si": 0.0, "share_of_its_oxygens_on_Hf": 0.1}, "Dy": {"effective_coordination_number": 5.61, "oxygen_bond_angstrom": 2.281, "share_of_its_oxygens_on_Si": 0.1, "share_of_its_oxygens_on_Hf": 0.6}}, "Si_O_Si_bridges": 48, "oxygens_on_one_Si": 1, "O_O_bonds": 0}, "structure_from_the_learned_potentials": {"cell_angstrom": [10.5, 10.5, 30.0], "elements": "O Si O O O O Si O O O Si O O Si O O Si Si Si O O Si O O O Si Si O Si O O O Si O O Si Si O O Si O Si O Si O O O O Si Si O O Si O O Si O O Si O O O O O O O Si O O O Si O O O Hf O O O O O Hf O O Hf O O Hf O O O Hf O O O Hf O O O Hf O Hf O O O O O O O O O O O Hf O O Hf Hf Hf O O Hf O O Hf Hf Hf Hf Hf Hf Hf O O O Hf Hf Hf O O O O O O Hf O Dy O O Dy C O O O O O O O O O Dy O C C O C Dy O", "tags": "0100100010110011011101001011001101001001100010000001001000010111011011111122122211121122122121122121112221121222221121222221212221111111211112121111111111111111111111", "positions_angstrom": [[7.891, 5.193, 6.475], [9.347, 1.839, 10.506], [6.822, 0.282, 8.205], [1.609, 0.13, 8.156], [1.809, 1.655, 10.447], [0.536, 1.276, 6.034], [8.693, 3.921, 7.139], [8.406, 7.182, 8.176], [3.519, 9.108, 12.054], [0.491, 7.145, 8.069], [8.807, 4.71, 10.243], [7.816, 1.738, 10.018], [2.058, 3.404, 5.525], [9.74, 7.282, 9.115], [9.692, 6.104, 10.267], [6.935, 8.952, 10.242], [4.563, 2.6, 8.414], [2.379, 8.1, 11.481], [3.252, 5.206, 11.609], [7.287, 5.074, 10.71], [5.439, 8.671, 7.908], [9.968, 9.417, 11.269], [3.94, 5.146, 5.386], [1.858, 6.798, 5.796], [3.01, 5.312, 10.014], [4.308, 0.776, 6.085], [6.028, 6.029, 11.089], [0.922, 8.796, 11.774], [6.03, 9.64, 9.059], [7.02, 7.79, 6.002], [5.964, 10.186, 12.159], [3.83, 1.216, 12.017], [7.302, 1.797, 8.471], [9.834, 8.759, 9.79], [4.41, 7.724, 5.641], [0.564, 7.515, 6.472], [7.005, 8.869, 12.008], [9.622, 7.086, 5.844], [4.414, 2.258, 5.336], [3.097, 2.357, 11.142], [9.849, 0.567, 11.41], [1.221, 1.483, 8.958], [6.127, 2.892, 8.512], [3.434, 6.524, 6.122], [4.853, 5.26, 11.949], [3.928, 3.719, 7.459], [5.436, 10.142, 5.728], [4.317, 1.161, 7.677], [8.194, 6.815, 6.596], [3.628, 3.622, 5.87], [8.135, 2.38, 7.187], [2.529, 6.589, 12.223], [0.884, 2.815, 6.454], [3.536, 6.479, 7.732], [10.127, 1.563, 9.122], [1.424, 10.497, 6.534], [8.848, 4.271, 8.7], [2.868, 0.084, 5.797], [5.616, 8.594, 6.292], [9.466, 3.408, 11.046], [0.703, 9.109, 6.215], [6.574, 7.206, 12.085], [2.736, 3.705, 12.009], [4.725, 10.246, 9.898], [10.112, 3.799, 6.366], [4.043, 2.745, 9.912], [3.66, 6.62, 9.298], [1.507, 2.741, 7.971], [5.225, 6.64, 9.804], [8.696, 8.968, 12.168], [4.506, 10.312, 11.512], [2.776, 7.857, 9.917], [1.404, 6.39, 18.743], [10.304, 6.177, 20.937], [10.074, 0.641, 23.134], [8.327, 10.025, 22.847], [2.998, 8.78, 17.537], [6.575, 9.703, 24.659], [8.325, 7.301, 22.655], [8.322, 2.052, 22.648], [6.679, 0.239, 18.883], [2.819, 5.882, 20.948], [7.212, 4.852, 15.993], [4.824, 8.556, 24.236], [8.288, 9.441, 19.39], [9.324, 7.006, 18.125], [1.323, 8.557, 24.24], [1.323, 4.779, 22.85], [4.11, 2.646, 14.96], [4.823, 10.026, 22.845], [8.323, 3.302, 24.234], [0.878, 9.041, 19.444], [8.324, 4.776, 22.848], [6.217, 3.543, 21.079], [1.559, 7.394, 20.631], [3.075, 2.01, 24.603], [3.078, 7.261, 24.612], [1.746, 7.377, 15.046], [6.574, 5.89, 23.139], [9.956, 4.234, 17.326], [7.846, 2.671, 20.627], [3.242, 8.514, 20.321], [4.821, 4.778, 22.848], [6.57, 7.262, 24.607], [6.573, 2.01, 24.602], [2.968, 0.848, 20.969], [4.003, 6.971, 14.738], [4.82, 7.303, 22.652], [8.351, 4.237, 19.475], [4.821, 2.052, 22.648], [10.07, 2.009, 24.606], [1.323, 10.027, 22.847], [3.073, 0.641, 23.133], [1.32, 7.305, 22.657], [7.23, 10.293, 16.946], [9.917, 5.374, 19.14], [8.325, 8.555, 24.238], [9.906, 10.495, 19.141], [3.072, 9.703, 24.66], [1.32, 2.054, 22.65], [4.822, 3.302, 24.234], [10.075, 9.702, 24.663], [10.071, 7.26, 24.616], [0.916, 2.905, 17.437], [10.073, 5.892, 23.142], [7.924, 8.359, 17.556], [1.322, 3.305, 24.236], [6.575, 0.639, 23.132], [3.072, 5.893, 23.14], [4.901, 2.145, 20.47], [1.336, 1.205, 18.742], [6.072, 8.696, 18.813], [0.798, 3.764, 19.513], [4.746, 7.727, 17.819], [2.875, 10.041, 19.247], [2.906, 4.956, 19.086], [6.573, 4.451, 24.661], [1.216, 1.787, 15.658], [6.228, 7.479, 16.54], [8.571, 1.538, 18.923], [10.256, 1.054, 20.952], [10.073, 4.45, 24.664], [1.449, 2.208, 20.614], [3.072, 4.451, 24.663], [7.112, 6.864, 14.598], [6.284, 2.358, 18.818], [6.633, 0.878, 20.936], [7.939, 3.144, 17.364], [0.005, 1.368, 15.487], [8.653, 8.073, 15.638], [7.407, 4.685, 13.798], [7.417, 2.825, 15.106], [4.453, 5.931, 18.426], [2.466, 4.007, 17.351], [4.622, 0.496, 19.027], [4.308, 0.354, 15.251], [9.895, 9.642, 17.3], [6.942, 8.842, 13.781], [0.727, 8.024, 17.316], [3.279, 3.258, 20.131], [4.197, 1.499, 15.093], [2.877, 7.168, 14.848], [9.661, 1.766, 16.412], [7.338, 4.088, 14.911], [8.178, 10.115, 14.951], [10.154, 0.619, 14.544]]}, "structure_after_r2SCAN": {"cell_angstrom": [10.5, 10.5, 30.0], "elements": "O Si O O O O Si O O O Si O O Si O O Si Si Si O O Si O O O Si Si O Si O O O Si O O Si Si O O Si O Si O Si O O O O Si Si O O Si O O Si O O Si O O O O O O O Si O O O Si O O O Hf O O O O O Hf O O Hf O O Hf O O O Hf O O O Hf O O O Hf O Hf O O O O O O O O O O O Hf O O Hf Hf Hf O O Hf O O Hf Hf Hf Hf Hf Hf Hf O O O Hf Hf Hf O O O O O O Hf O Dy O O Dy C O O O O O O O O O Dy O C C O C Dy O", "tags": "0100100010110011011101001011001101001001100010000001001000010111011011111122122211121122122121122121112221121222221121222221212221111111211112121111111111111111111111", "positions_angstrom": [[7.891, 5.193, 6.475], [9.351, 1.832, 10.501], [6.822, 0.282, 8.205], [1.609, 0.13, 8.156], [1.819, 1.621, 10.445], [0.536, 1.276, 6.034], [8.693, 3.921, 7.139], [8.406, 7.182, 8.176], [3.521, 9.06, 12.061], [0.491, 7.145, 8.069], [8.828, 4.695, 10.24], [7.822, 1.748, 10.014], [2.058, 3.404, 5.525], [9.74, 7.282, 9.115], [9.691, 6.103, 10.267], [6.947, 8.947, 10.241], [4.563, 2.6, 8.414], [2.392, 8.054, 11.481], [3.255, 5.145, 11.566], [7.292, 5.005, 10.67], [5.439, 8.671, 7.908], [9.99, 9.403, 11.263], [3.94, 5.146, 5.386], [1.858, 6.798, 5.796], [2.992, 5.272, 9.98], [4.308, 0.776, 6.085], [6.032, 5.956, 11.02], [0.927, 8.737, 11.757], [6.03, 9.64, 9.059], [7.02, 7.79, 6.002], [5.956, 10.071, 12.221], [3.855, 1.176, 12.022], [7.302, 1.797, 8.471], [9.827, 8.758, 9.784], [4.41, 7.724, 5.641], [0.564, 7.515, 6.472], [7.015, 8.788, 12.02], [9.622, 7.086, 5.844], [4.414, 2.258, 5.336], [3.112, 2.305, 11.145], [9.857, 0.547, 11.384], [1.221, 1.483, 8.958], [6.127, 2.892, 8.512], [3.434, 6.524, 6.122], [4.86, 5.19, 11.88], [3.928, 3.719, 7.459], [5.436, 10.142, 5.728], [4.317, 1.161, 7.677], [8.194, 6.815, 6.596], [3.628, 3.622, 5.87], [8.135, 2.38, 7.187], [2.553, 6.532, 12.199], [0.884, 2.815, 6.454], [3.536, 6.479, 7.732], [10.127, 1.567, 9.113], [1.424, 10.497, 6.534], [8.848, 4.271, 8.7], [2.868, 0.084, 5.797], [5.616, 8.594, 6.292], [9.498, 3.399, 11.036], [0.703, 9.109, 6.215], [6.595, 7.123, 12.002], [2.731, 3.66, 11.996], [4.74, 10.232, 9.925], [10.112, 3.799, 6.366], [4.046, 2.72, 9.915], [3.656, 6.585, 9.291], [1.507, 2.741, 7.971], [5.23, 6.576, 9.748], [8.728, 8.949, 12.185], [4.522, 10.258, 11.543], [2.791, 7.824, 9.918], [1.734, 5.854, 18.413], [10.663, 5.67, 20.597], [10.406, 0.119, 22.796], [8.659, 9.503, 22.509], [3.273, 8.323, 17.143], [6.907, 9.181, 24.321], [8.658, 6.78, 22.317], [8.654, 1.53, 22.31], [7.003, -0.307, 18.595], [3.148, 5.37, 20.63], [7.544, 4.508, 15.828], [5.156, 8.034, 23.898], [8.644, 8.897, 19.079], [9.651, 6.498, 17.838], [1.655, 8.035, 23.902], [1.655, 4.257, 22.512], [4.535, 3.312, 14.524], [5.156, 9.504, 22.506], [8.655, 2.781, 23.896], [1.22, 8.531, 19.151], [8.657, 4.255, 22.509], [6.564, 3.019, 20.751], [1.891, 6.861, 20.286], [3.407, 1.488, 24.265], [3.411, 6.74, 24.274], [2.065, 6.515, 15.004], [6.906, 5.368, 22.8], [10.289, 3.693, 17.01], [8.192, 2.142, 20.276], [3.682, 7.882, 19.667], [5.154, 4.256, 22.51], [6.903, 6.74, 24.269], [6.905, 1.489, 24.263], [3.257, 0.261, 20.624], [4.327, 6.378, 14.514], [5.152, 6.781, 22.314], [8.683, 3.728, 19.152], [5.154, 1.53, 22.309], [10.402, 1.487, 24.268], [1.655, 9.505, 22.509], [3.406, 0.119, 22.794], [1.653, 6.783, 22.319], [7.567, 9.705, 16.717], [10.244, 4.852, 18.807], [8.657, 8.033, 23.9], [10.225, 9.961, 18.778], [3.405, 9.181, 24.322], [1.652, 1.532, 22.312], [5.154, 2.781, 23.895], [10.408, 9.18, 24.325], [10.403, 6.738, 24.278], [1.24, 2.371, 17.081], [10.405, 5.371, 22.803], [8.1, 7.743, 17.337], [1.654, 2.783, 23.898], [6.908, 0.118, 22.794], [3.405, 5.371, 22.802], [5.248, 1.632, 20.15], [1.667, 0.688, 18.376], [6.398, 8.182, 18.676], [1.126, 3.239, 19.207], [4.905, 7.235, 17.863], [3.166, 9.588, 18.827], [3.199, 4.385, 18.794], [6.905, 3.929, 24.323], [1.497, 1.438, 15.233], [6.346, 6.991, 16.463], [8.925, 1.018, 18.569], [10.574, 0.525, 20.608], [10.405, 3.928, 24.325], [1.765, 1.663, 20.284], [3.404, 3.929, 24.325], [7.057, 6.556, 14.44], [6.644, 1.834, 18.523], [6.965, 0.355, 20.622], [8.267, 2.646, 17.015], [0.337, 0.894, 15.05], [8.795, 7.501, 15.414], [7.423, 4.437, 13.613], [7.595, 2.528, 14.831], [4.759, 5.344, 18.198], [2.809, 3.426, 17.049], [4.934, -0.007, 18.686], [4.705, 1.121, 15.278], [10.296, 9.186, 16.918], [7.013, 8.631, 13.77], [1.034, 7.495, 16.996], [3.595, 2.708, 19.856], [4.616, 2.213, 14.892], [3.198, 6.452, 14.725], [9.91, 1.228, 15.93], [7.516, 3.802, 14.708], [8.638, 9.58, 14.795], [10.596, 0.064, 14.15]]}, "notes_on_the_results": {"known_limit": "Where our DFT code holds a lanthanide's 4f shell in the core, it uses pslibrary's PAW files with an added f projector. That projector was set by agreement with VASP, so a repeat in VASP isn't wholly independent. "}, "run_times": ["melt and quench of 2 cells with the learned potential PET-MAD, 64 runs (166 atoms): 3,417 to 6,874 s each on 4 vCPUs (AMD EPYC, Intel Xeon).", "r²SCAN relaxation in our DFT code, 124 runs (166 atoms): 164 to 922 s each on 16 vCPUs (AMD EPYC, Intel Xeon).", "HSE06 single point in our DFT code, 4 runs (166 atoms): 474 to 797 s each on 16 vCPUs (AMD EPYC, Intel Xeon)."]}